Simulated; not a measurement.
{"formula": "YFeO3", "space_group": "Pnma", "property": "relaxed structure and ground state", "method": {"name": "r²SCAN+rVV10", "program": "dft", "in_general": "The crystal is relaxed with density functional theory in a plane-wave PAW code, using r²SCAN+rVV10, with spin. That is r²SCAN, a meta-GGA functional, with the nonlocal rVV10 term for dispersion forces. DFT starts from a learned potential's guess (PET-MAD or PET-OMat) where that lies near the starting structure, and from the starting structure too where the guess goes far. A few collinear magnetic orders are tried wherever a moment survives, and the relaxation keeps the starting symmetry unless such an order lowers it. All this is at 0 K, for perfectly ordered crystals, without zero-point energy, spin–orbit coupling or a Hubbard U."}, "structure": {"cell": {"a": 5.591, "b": 7.574, "c": 5.253}, "sites": [["Y", "4c", 0.0704, 0.25, 0.4809], ["Fe", "4a", 0, 0, 0], ["O", "4c", 0.4611, 0.25, 0.611], ["O", "8d", 0.1953, 0.5569, 0.692]], "relaxed_in": "r²SCAN+rVV10", "starting_structure": "a measured one from the Crystallography Open Database", "before_relaxation": {"space_group": "Pnma", "cell": {"a": 5.588, "b": 7.595, "c": 5.274}, "sites": [["Y", "4c", 0.0685, 0.25, 0.4821], ["Fe", "4a", 0, 0, 0], ["O", "4c", 0.4603, 0.25, 0.6104], ["O", "8d", 0.1954, 0.5567, 0.6922]]}}, "values": {"volume_Å3_per_atom": 11.12, "density_g_per_cm3": 5.76, "formation_energy_eV_per_atom": -2.873, "cohesive_energy_eV_per_atom": 6.44, "band_gap_eV": 1.64, "least_direct_gap_eV": 1.64, "magnetic_order": "antiferromagnetic", "net_spin_moment_μB_per_formula_unit": 0.0, "largest_atomic_spin_moment_μB": 3.79}, "measured": ["Measured at an unlisted temperature: a = 5.588 Å, b = 7.595 Å and c = 5.274 Å (Acta Crystallographica B, 1995; COD 2101386). The relaxed volume is 0.6% smaller. In the measured cell, the relaxed fractional coordinates put every atom within 0.02 Å of its measured place."], "notes_on_the_results": {"notes": ["Relaxed YFeO₃: space group Pnma, 20 atoms in the primitive cell, 11.12 Å³ per atom, 5.76 g/cm³", "Neighbours: Y has 8 O at 2.23 to 2.67 Å [1 more O at 3.17 Å]. Fe has 6 O (2 at 1.99, 2 at 2.00 and 2 at 2.03 Å) [FeO₆ octahedron]. O1 has 2 Fe at 1.99 Å (144° apart) and 2 Y at 2.23 and 2.29 Å. O2 has 2 Fe at 2.00 and 2.03 Å (145° apart) and 3 Y (1 at 2.27, 1 at 2.48 and 1 at 2.67 Å). The shortest Y–Fe distance is 3.06 Å, Y–Y 3.70 Å and Fe–Fe 3.79 Å.", "Formation energy: −2.873 eV per atom, from hcp Y (space group P6_3/mmc, ferromagnetic in r²SCAN+rVV10, unlike the real metal; the moments lower it by about 40 meV per atom), ferromagnetic bcc Fe (space group Im-3m) and O₂ molecules.", "Magnetism: antiferromagnetic, with no net moment. Spins are opposed in all of the Fe–Fe pairs at 3.79 Å and in all at 3.84 Å. The spins form alternating (110) layers, 2.2 Å apart. The pairs that O bridges at over 140° are Fe–O–Fe at 3.79 Å (144°) and 3.84 Å (145°), all opposed. The moments within atomic spheres, whose radii are about 0.4 of each atom's shortest bond and so grow with it, are Fe ±3.79 μB.", "This is the lowest state found from 18 collinear starts. On the structure relaxed from parallel spins, rougher runs with fewer k-points give the states these energies in meV per Fe, by the share of Fe–Fe pairs that are opposed: this order (all at 3.80 Å, all at 3.85 Å and none at 5.28 Å), −276; half at 3.80 Å, all at 3.85 Å and none at 5.28 Å, −239; none at 3.80 Å, all at 3.85 Å and none at 5.28 Å, −200; all at 3.80 Å, half at 3.85 Å and none at 5.28 Å, −197; parallel, 0. With each relaxed and with the full k-points, this state lies 286 meV per Fe below parallel spins. The list leaves out further states, from −195 up.", "Band gap (r²SCAN+rVV10): 1.64 eV, direct, at the zone-boundary point k = (0, 0.5, 0.5). Here k is in the reciprocal axes of the conventional cell."]}, "run_times": {"this_calculation": ["r²SCAN+rVV10 single point, 3 runs (20 atoms): from 7 s (72 k-points, light settings) to 24 s (36 k-points, spin-polarised) on 4 vCPUs (AMD EPYC), summing to 54 s.", "r²SCAN+rVV10 single point, 21 runs (spin-polarised): from 10 s (20 atoms, 72 k-points, light settings) to 45 s (40 atoms, 32 k-points, light settings) on 16 vCPUs, summing to 6.8 min.", "r²SCAN+rVV10 relaxation, 2 runs (20 atoms, spin-polarised): 54 s (90 k-points, 7 steps) and 2.0 min (54 k-points, 8 steps) on 16 vCPUs.", "r²SCAN+rVV10 single point with band energies, 2 runs (20 atoms, 180 k-points, spin-polarised): 36 s (bands at 35 k-points) and 43 s (bands at 102 k-points) on 16 vCPUs.", "Together these used 3.0 vCPU-hours."]}}